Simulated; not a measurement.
{"formula": "Co3NiSi8", "space_group": "Pm-3m", "property": "optical response and colour of a metal", "method": {"name": "r²SCAN", "program": "dft", "known_error": "In our tests on 21 metals, its reflectance near 633 nm missed the measured one by 4 percentage points in the median, but by 19 to 28 in copper, TiN and AuAl₂, and in an earlier test by 38 in VN."}, "notes": ["The spectrum is that of independent particles, without local fields or spin–orbit coupling. The free electrons' damping isn't calculated, but taken as 0.1 eV. The transitions between bands are smeared by 0.1 eV, and their lifetimes, which would smooth peaks and dips, are left out.", "A reflectance is a flat surface's at normal incidence, and the colour is that of its mirror reflection in daylight. They and ε are means over polarisations. The film is free-standing and has that mean ε, and the sunlight is AM1.5G. The sphere is far smaller than the wavelength, and a value for a range is a mean over photon energy. The dip is the lowest clear local minimum from 390 to 750 nm, and its place is only rough.", "The lowest plasmon is taken as the first energy at which ε₁ rises through zero with an ε₂ under 2, or under 5 if that zero is sharp. The strongest peak of energy loss can lie far higher. Over 8 eV ε₁ often grazes zero, so the plasmon can be many eV wide, and another zero could have counted. Its energy hasn't been tested against measurement."], "values": {"unscreened_plasma_energy_of_free_electrons_eV": 5.96, "lowest_plasmon_eV": 21.12, "interband_onset_eV": null, "reflectance_percent": {"450 nm": 38, "550 nm": 29, "633 nm": 23, "650 nm": 23}, "permittivity_at_633_nm": {"ε1": 3.8, "ε2": 4.9}, "dip_in_reflectance": {"wavelength_nm": 660, "reflectance_percent": 22}, "interband_ε2": {"0.5 eV": 36, "0.75 eV": 19, "1 eV": 6.7, "1.25 eV": 3.6, "1.5 eV": 3.2, "2 eV": 4.6, "3 eV": 13, "5 eV": 10}, "colour_CIELAB": {"L*": 61, "a*": -2, "b*": -12, "C*": 12}, "sunlight_absorbed_by_an_opaque_piece_percent": 45, "daylight_through_a_10_nm_film_percent": 52, "absorption_of_a_small_sphere_in_water_um2_per_um3": {"400 to 700 nm": 11, "700 to 1350 nm": 15}, "mean_interband_ε2_from_800_to_2500_nm": 12}, "structure": {"cell": {"a": 5.324}, "sites": [["Co", "3c", 0, 0.5, 0.5], ["Ni", "1a", 0, 0, 0], ["Si", "8g", 0.2521, 0.2521, 0.2521]], "relaxed_in": "r²SCAN", "starting_structure": "an ordered model of a disordered alloy, made by putting other elements into a structure from the Materials Project or the Crystallography Open Database and relaxing it with the learned potential PET-OMat"}, "ground_state": {"method": "r²SCAN", "program": "dft", "energy_above_hull_meV_per_atom": 0, "magnetic_order": "none"}, "notes_on_the_results": {"notes": ["The mean ε₁ first rises through zero at 1.75 eV, but with an ε₂ of 4.4 that is too damped to count as a plasmon. With such a loss a zero counts only if its width is under a fifth of its energy, and this one's width is 0.43 eV. The lowest zero that is sharp, or has little loss, is the plasmon at 21.12 eV.", "Up to 8 eV, the mean ε₂ of the transitions between bands has local peaks of 17 at 3.2 eV and 21 at 5.8 eV. It is already over 1 at 0.3 eV, the lowest energy that is looked at, so no onset is given. A clear window, in which it stays under 1 just above the plasmon, is looked for only where the plasmon lies under 5 eV.", "Between 0.5 and 5 eV, a small sphere of it in water absorbs with its most prominent peak at 1.60 eV, where its cross-section for each volume is 41 μm² per μm³ and ε is −3.4 + 4.2i. The sphere's plasmon needs ε₁ near −3.5 and a small ε₂."]}, "run_times": {"this_property": ["r²SCAN single point with independent-particle optics (12 atoms, 500 k-points, 69 empty bands): 4.2 min on 4 vCPUs (AMD EPYC)."]}}